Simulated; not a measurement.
{"formula": "C11H15LaO10", "space_group": "P-1", "property": "spin–orbit splittings at the band edges", "method": {"name": "r²SCAN with spin–orbit coupling", "program": "dft", "known_error": "In our tests on 11 semiconductors with no atom heavier than tellurium, r²SCAN's split-off energies were typically 5% under the measured ones (in Carrier and Wei, arXiv:cond-mat/0403409), while its gaps are usually too narrow, and its spin splittings have had only one test against measurement (Sakano et al., arXiv:1205.3005)."}, "notes": ["The bands, and so the gap, were made self-consistent with spin–orbit coupling, with no atom moved.", "The crystal has an inversion, which with time reversal keeps every level twofold, so no band's spins are split.", "Coordinates of k are in the reciprocal axes of the conventional cell.", "The remaining notes are on the crystal's structure and ground state.", "In a crystal of molecules, the gap in r²SCAN+rVV10 was typically 35 to 45% narrower than by G₀W₀ in our tests."], "structure": {"cell": {"a": 8.119, "b": 9.237, "c": 10.849, "alpha": 105.73, "beta": 99.37, "gamma": 110.51}, "sites": [["La", "2i", 0.1615, 0.2533, 0.0887], ["H", "2i", 0.0014, 0.7701, 0.2279], ["H", "2i", 0.0123, 0.7478, 0.526], ["H", "2i", 0.1624, 0.5962, 0.2715], ["H", "2i", 0.1873, 0.5607, 0.9941], ["H", "2i", 0.1637, 0.4664, 0.6908], ["H", "2i", 0.2098, 0.6754, 0.7224], ["H", "2i", 0.2395, 0.561, 0.5743], ["H", "2i", 0.3021, 0.0466, 0.323], ["H", "2i", 0.3234, 0.5038, 0.9359], ["H", "2i", 0.333, 0.5746, 0.3424], ["H", "2i", 0.3427, 0.2672, 0.7355], ["H", "2i", 0.4408, 0.8753, 0.2059], ["H", "2i", 0.4523, 0.3212, 0.4423], ["H", "2i", 0.4951, 0.846, 0.0539], ["H", "2i", 0.5244, 0.0476, 0.1546], ["C", "2i", 0.1081, 0.865, 0.528], ["C", "2i", 0.1053, 0.9931, 0.761], ["C", "2i", 0.1523, 0.8829, 0.413], ["C", "2i", 0.1759, 1.0048, 0.6435], ["C", "2i", 0.2448, 0.8735, 0.051], ["C", "2i", 0.2705, 0.0343, 0.4137], ["C", "2i", 0.2538, 0.5783, 0.6795], ["C", "2i", 0.2933, 0.1584, 0.6461], ["C", "2i", 0.3415, 0.1723, 0.5313], ["C", "2i", 0.4393, 0.9155, 0.1199], ["C", "2i", 0.4482, 0.6284, 0.7544], ["O", "2i", 0.0213, 0.8529, 0.766], ["O", "2i", 0.0739, 0.7473, 0.2958], ["O", "2i", 0.134, 0.7228, 0.9939], ["O", "2i", 0.1305, 0.1291, 0.8481], ["O", "2i", 0.19, 0.9865, 0.0523], ["O", "2i", 0.2262, 0.4693, 0.9786], ["O", "2i", 0.2169, 0.5171, 0.2708], ["O", "2i", 0.4216, 0.3087, 0.2925], ["O", "2i", 0.4544, 0.3235, 0.5358], ["O", "2i", 0.4859, 0.6131, 0.8671]], "relaxed_in": "r²SCAN+rVV10", "starting_structure": "a measured one from the Crystallography Open Database"}, "values": {"r²SCAN_gap_without_the_coupling_eV": 3.2, "r²SCAN_gap_with_the_coupling_eV": 3.2, "valence_top_at": "zone-boundary point k = (0.5, −0.5, 0.5)", "conduction_bottom_at": "near k = (0.52, −0.29, 0.04)", "valence_spin_splitting_meV": 0, "valence_spin_splitting_coefficient_α_eV_Å": 0, "conduction_spin_splitting_meV": 0, "conduction_spin_splitting_coefficient_α_eV_Å": 0}, "ground_state": {"method": "r²SCAN+rVV10", "program": "dft", "energy_above_hull_meV_per_atom": 116, "magnetic_order": "none"}, "notes_on_the_results": {"notes": ["Without the coupling, neither edge is a threefold level that lies clear of the other bands, so no split-off energy is given."]}, "run_times": {"this_property": ["r²SCAN single point, 2 runs (74 atoms): 17 s (18 k-points) and 60 s (60 k-points) on 16 vCPUs (Intel Xeon).", "r²SCAN single point with band energies, 3 runs (74 atoms, 18 k-points): from 14 s (bands at 15 k-points) to 75 s (bands at 97 k-points) on 16 vCPUs, summing to 2.2 min.", "r²SCAN+SOC single point with band energies (74 atoms, 18 k-points, with a search for the band edges over many further k-points): 31 s on 16 vCPUs (AMD EPYC).", "Together these used 65 vCPU-minutes."]}}